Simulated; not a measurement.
{"reaction": "[Ag(H₂O)₄]⁺ + C₂O₄²⁻ ⇌ [Ag(C₂O₄)(H₂O)₂]⁻ + 2 H₂O", "what": "Binding of C₂O₄²⁻, to give Ag(I) with 1 × oxalate, at a net charge of −1", "ligand": {"name": "oxalate", "as_a_neutral_molecule": "C₂H₂O₄", "SMILES_without_its_movable_protons,_and_with_its_donors_numbered": "[O-:1]C(=[O:2])C([O-:3])=[O:4]"}, "about": "An equilibrium in water at 25 °C and infinite dilution, of the sort that decides what wet etches, cleans and polishes dissolve and keep in solution. A complex here has one central atom, and is given in its lowest form found, with whatever number of bound waters that has. Ions and ligands are crossed to fill series, so many of these species would really precipitate, polymerise or react further, or form too slowly to be seen, and none of that is considered.", "series": ["Binding of C₂O₄²⁻, to give M(I) with 1 × oxalate, at a net charge of −1", "Binding of L, with a charge of −2, to give Ag(I) with 1 × L, at a net charge of −1", "Binding of C₂O₄²⁻, to give Ag(I) with n × oxalate, at a net charge of +1 − 2n"], "method": {"solvent": "There are two models of the water, both inside a continuum. The fuller one gives each solute 12 explicit outer waters, beyond any that are bound to its centre. The other has no outer waters. The continuum has no hydrogen bonds, and hydrates small or highly charged ions too weakly, so without outer waters a reaction that neutralises charge is often too favourable by many powers of ten.", "structures": "The learned potential OrbMol-v2, with a cheap continuum and corrections from DFT, searched the number of bound waters, the donors, the protons' places, the shape and the conformation. The lowest forms were then relaxed in B3LYP-D4 by PySCF, in C-PCM water with SMD's radii, with def2-SVP on H to F, def2-TZVP on heavier atoms (less the main groups' f functions), and diffuse functions on N, chalcogens and halogens. They were ranked by their free energy in ωB97M-V, the main method, less 8 kJ/mol for each bound water, which is our estimate of its gain from outer waters. The lowest was given outer waters, as were any close second and any likely form with one or two more bound waters, which may last only among outer ones. The lowest of those was then taken, by that method and the potential's vibrations, or by DFT's own where those were in doubt. It's used in every method. The model with no outer waters uses the form from which that cluster was begun, which needn't be its own lowest. Except under its clusters, a species is described below as it is with no outer waters.", "outer_waters": "The learned potential searched about 250 arrangements of the outer waters on that form, and B3LYP-D4 relaxed the whole of the likeliest cluster in which the solute keeps its protons and ligands. Its vibrations are from one-sided differences of DFT's forces, less the potential's estimate of their anharmonic error. A solute X has the chemical potential of X(H₂O)₁₂, less that of (H₂O)₁₂ at a twelfth of the liquid's concentration. One minimum so stands for the liquid's many arrangements. Bound waters may come off as it relaxes, which leaves more than 12 outer ones, and those further ones are subtracted at water's own chemical potential. The solute's conformation isn't searched again among the waters, so it may keep an inner hydrogen bond that they would really open. A free ligand, or an ion with only water's ligands, usually has the mean of two or three independent searches. Any CCSD(T) value with outer waters is ωB97M-V's, plus what CCSD(T) changes in the reaction without them, in which each proton is for this counted as H₃O⁺ less H₂O. There is none if a species has another form among the waters.", "free_energies": "All methods share the terms for nuclear motion: a rigid rotor with B3LYP-D4's unscaled harmonic vibrations, from differences of its forces, with Grimme's free-rotor entropy for modes under about 100 cm⁻¹. Small imaginary wavenumbers, which waters' nearly free turns often give, count as real. The terms include the spin's multiplicity and the symmetry number, which for a complex and its clusters is that of its donors on the nearest ideal polyhedron, halved if it's chiral and its ligand isn't. A linear complex has the whole molecule's, if that is larger. Other forms, conformers and orbital degeneracy aren't counted. Solutes are at 1 mol/L, and water is the pure liquid.", "energies": "Final energies are single points by PySCF, in the def2-TZVPD basis with density fitting, in SMD's continuum of water at 25 °C, with SMD18's radii for Br and I and at least 2 Å for each metal. Elements past Kr have def2's scalar-relativistic core potentials, and there is no other relativity, no spin–orbit coupling and no counterpoise correction. The second continuum is C-PCM, with 1.2 times the van der Waals radii (1.32 Å for H, and at least 2.4 Å for metals) and no surface tensions. The values in a vacuum are on the same structures. There most ions with two or more negative charges don't bind their last electrons, which only the basis holds in. CCSD(T) is a composite estimate of its basis limit in a vacuum, with ωB97M-V's solvation energy added: Hartree–Fock in quadruple zeta, MP2's correlation extrapolated from triple and quadruple zeta (both by PySCF), and Psi4's DLPNO-CCSD(T) less its local MP2 in triple zeta, with its normal cut-offs, but for a tight one on pairs and looser ones on triples. The bases are jun-cc-pV(n+d)Z for H, B to F and Al to Cl, cc-pwCVnZ for the d block, and aug-cc-pwCVnZ less its highest diffuse shell for the heavier p block, with core potentials from Cu on. The d block's outer cores and the heavier p block's d shells are correlated, and other cores are frozen. On 14 small reactions of ours, the local approximation was 0.014 eV (0.6% of their mean size) from canonical CCSD(T) on average, and at most 0.04 eV (3%), and bound every complex a little too weakly.", "water": "With outer waters, a water molecule's chemical potential is the step from (H₂O)₁₂ to (H₂O)₁₃, by the means of about 16 searches of each. Without them, it's that of one molecule in the continuum, at 55.34 mol/L.", "properties": "Charges, spins and Wiberg's bond orders are of ωB97M-V's orbitals in SMD, in intrinsic atomic orbitals that are built on the free atoms' Hartree–Fock orbitals. The frontier levels are that calculation's too, where the lowest empty one is often a diffuse state, and the dipole is about the centre of mass.", "tests": "Of 464 species that were searched again with twice the starts, 13 came out over 14 kJ/mol lower with outer waters, which is 2.5 powers of ten in a constant, and 13 as much higher. The largest fall was 25 kJ/mol. Of 925 searches of outer waters on ions that had several, 1 ended over 25 kJ/mol above their middle one, or the lower of two. Such a stray is left out, but wouldn't be noticed in a complex with a ligand, which nearly always has only one. In 189 reactions with no outer waters, ωB97M-V/def2-QZVPPD was 2.9 kJ/mol from the main method on average (4.2% of their free energies' mean size). In 189 reactions with no outer waters, ωB97M-V by Psi4 was 0.9 kJ/mol from the main method on average (1.3% of their free energies' mean size).", "runs": "The runs below include those on rival forms, whose warnings needn't apply to the forms that are used."}, "doubts": ["Some of these results are doubtful; see the notes after them."], "results": [{"model": "with 12 outer waters", "equation": "[Ag(H₂O)₄]⁺ + C₂O₄²⁻ ⇌ [Ag(C₂O₄)(H₂O)₂]⁻ + 2 H₂O", "known_error": "Against 553 binding constants that were measured, or follow from measured constants, ωB97M-V's values with 12 outer waters were 2.5 powers of ten off on average (50% of their mean size), with a mean error of +1.8. The other methods' average misses were: PBE0-D3(BJ) 3.3, r²SCAN-D4 2.9, CCSD(T) 2.5 (on 131). Between like-charged cases that differ only in the ion or the ligand, the 2741 changes were off by 67% of their measured mean size, and 92% of the 1754 of a power of ten or more had the right sign. Within one oxidation state, the 2708 changes were off by 67% of their measured mean size, and 92% of the 1736 of a power of ten or more had the right sign. The check of ωB97M-V, whose marks were 2 powers of ten, 50% and 85%, was missed. For the 172 with a ligand that we class, like this one, as binding by two donors, the mean error was +2.3, with a standard deviation of 1.8. For the 7 with this case's charges, the mean error was +0.3, with a standard deviation of 2.8. For the 23 with this ion, the mean error was +0.3, with a standard deviation of 2.7. For the 9 with this ligand, the mean error was +1.9, with a standard deviation of 1.5.", "scatter": "Independent searches of one solute's outer waters scatter by about 6 kJ/mol, which here is a standard deviation of about 1.4 in the value.", "log₁₀ K of binding": {"ωB97M-V": -0.8, "PBE0-D3(BJ)": -0.2, "r²SCAN-D4": -1.2}, "agreement": "The 3 methods agree in sign, and span 1.0. They share the structures and the model of the water, whose errors aren't in that spread."}, {"model": "with no outer waters", "equation": "[Ag(H₂O)₅]⁺ + C₂O₄²⁻ ⇌ [Ag(C₂O₄)(H₂O)₂]⁻ + 3 H₂O", "known_error": "Against 553 binding constants that were measured, or follow from measured constants, ωB97M-V's values with no outer waters were 9.3 powers of ten off on average (185% of their mean size), with a mean error of +9.3. The other methods' average misses were: PBE0-D3(BJ) 10.0, r²SCAN-D4 10.1, LC-ωPBE-D3(BJ) 10.4, CCSD(T) 9.1 (on 188). Between like-charged cases that differ only in the ion or the ligand, the 2741 changes were off by 121% of their measured mean size, and 93% of the 1754 of a power of ten or more had the right sign. Within one oxidation state, the 2708 changes were off by 120% of their measured mean size, and 93% of the 1736 of a power of ten or more had the right sign. The check of ωB97M-V, whose marks were 2 powers of ten, 50% and 85%, was missed. For the 172 with a ligand that we class, like this one, as binding by two donors, the mean error was +9.8, with a standard deviation of 4.6. For the 7 with this case's charges, the mean error was +9.1, with a standard deviation of 3.3. For the 23 with this ion, the mean error was +4.9, with a standard deviation of 3.1. For the 9 with this ligand, the mean error was +8.8, with a standard deviation of 1.9.", "log₁₀ K of binding": {"ωB97M-V": 7.5, "PBE0-D3(BJ)": 7.4, "r²SCAN-D4": 7.5, "LC-ωPBE-D3(BJ)": 8.4, "CCSD(T)": 9.3}, "agreement": "The 5 methods agree in sign, and span 1.9, or 25% of ωB97M-V's value. They share the structures and the model of the water, whose errors aren't in that spread.", "in_another_continuum": {"ωB97M-V in C-PCM": 8.9}}], "free_energy's_parts_kJ_per_mol": {"ωB97M-V energy in a vacuum": -695.8, "ωB97M-V SMD solvation": 678.6, "B3LYP-D4 nuclear motion, with spin and symmetry": -25.6, "total with no outer waters": -42.8, "ωB97M-V change to the model with outer waters": 47.2, "total with 12 outer waters": 4.3}, "species": [{"species": "[Ag(H₂O)₅]⁺", "spin": "singlet", "coordination_number": 5, "shape": "trigonal bipyramidal", "bonds_to_the_centre": [{"donor": "H₂O", "B3LYP-D4_lengths_Å": [2.478, 2.481, 2.489, 2.504, 2.505], "ωB97M-V_bond_orders": [0.09, 0.09, 0.09, 0.09, 0.09]}], "ωB97M-V_charges_e": {"Ag": 0.76, "H₂O, on average": 0.05}, "most_positive_proton": {"on": "O", "ωB97M-V_charge_e": 0.422, "B3LYP-D4_bond_length_Å": 0.97}, "ωB97M-V_levels_eV": {"highest filled": -9.679, "lowest empty": 0.232}, "ωB97M-V_dipole_D": 1.98, "ωB97M-V_SMD_solvation_energy_kJ_per_mol": -294.4, "CCSD_T1_diagnostic": 0.0101, "B3LYP-D4_zero_point_energy_kJ_per_mol": 302.8, "B3LYP-D4_symmetric_stretch_of_the_bonds_to_the_centre_cm⁻¹": 212, "symmetry_number": 6, "searched": {"relaxations by the learned potential": 264, "constitutions ranked by DFT": 9, "forms that DFT began to relax": 9}, "other_forms": [{"form": "[Ag(H₂O)₄]⁺", "spin": "singlet", "shape": "tetrahedral", "donors": {"H₂O": 4}, "free_energy_above_it_with_no_outer_waters_kJ_per_mol": {"ωB97M-V": -2.3, "PBE0-D3(BJ)": -3.1, "r²SCAN-D4": 1.9, "LC-ωPBE-D3(BJ)": -5.5}}, {"form": "[Ag(H₂O)₃]⁺", "spin": "singlet", "shape": "trigonal planar", "donors": {"H₂O": 3}, "free_energy_above_it_with_no_outer_waters_kJ_per_mol": {"ωB97M-V": -5.5, "PBE0-D3(BJ)": -7.2, "r²SCAN-D4": 1.0, "LC-ωPBE-D3(BJ)": -11.2}}, {"form": "[Ag(H₂O)₂]⁺", "spin": "singlet", "shape": "linear", "donors": {"H₂O": 2}, "free_energy_above_it_with_no_outer_waters_kJ_per_mol": {"ωB97M-V": -3.4, "PBE0-D3(BJ)": -7.4, "r²SCAN-D4": 3.2, "LC-ωPBE-D3(BJ)": -12.3}}], "forms_compared_with_outer_waters": {"about": "Each is from its own search, and as DFT left it. Their free energies are by ωB97M-V and the learned potential's vibrations, and are unsure by about 10 kJ/mol. ", "forms": [{"form": "[Ag(H₂O)₄]⁺", "spin": "singlet", "shape": "tetrahedral", "donors": {"H₂O": 4}, "free_energy_kJ_per_mol": 0}, {"form": "[Ag(H₂O)₃]⁺", "spin": "singlet", "shape": "T-shaped", "donors": {"H₂O": 3}, "free_energy_kJ_per_mol": 24}]}, "its_clusters_with_outer_waters": [{"its_form_in_this_cluster": {"form": "[Ag(H₂O)₄]⁺", "spin": "singlet", "shape": "tetrahedral", "donors": {"H₂O": 4}}, "hydrogen_bonds_given_to_the_outer_waters": 8, "hydrogen_bonds_taken_from_them": 4, "ωB97M-V_charge_on_them_e": 0.33, "B3LYP-D4_bonds_to_the_centre_Å": {"H₂O": [2.318, 2.388, 2.488, 2.581]}, "ωB97M-V_chemical_potential_less_that_with_no_outer_waters_kJ_per_mol": -4.4}, {"hydrogen_bonds_given_to_the_outer_waters": 10, "hydrogen_bonds_taken_from_them": 5, "ωB97M-V_charge_on_them_e": 0.33, "B3LYP-D4_bonds_to_the_centre_Å": {"H₂O": [2.447, 2.479, 2.513, 2.534, 2.548]}, "ωB97M-V_chemical_potential_less_that_with_no_outer_waters_kJ_per_mol": -2.5}]}, {"species": "C₂O₄²⁻", "spin": "singlet", "ωB97M-V_most_negative_donor's_charge_e": -0.78, "ωB97M-V_levels_eV": {"highest filled": -8.676, "lowest empty": 1.176}, "ωB97M-V_dipole_D": 0.0, "ωB97M-V_SMD_solvation_energy_kJ_per_mol": -932.7, "CCSD_T1_diagnostic": 0.0196, "B3LYP-D4_zero_point_energy_kJ_per_mol": 61.3, "symmetry_number": 4, "searched": {"relaxations by the learned potential": 176, "constitutions ranked by DFT": 1, "forms that DFT began to relax": 2}, "its_clusters_with_outer_waters": [{"hydrogen_bonds_given_to_the_outer_waters": 0, "hydrogen_bonds_taken_from_them": 8, "ωB97M-V_charge_on_them_e": -0.58, "ωB97M-V_chemical_potential_less_that_with_no_outer_waters_kJ_per_mol": -24.8}, {"hydrogen_bonds_given_to_the_outer_waters": 0, "hydrogen_bonds_taken_from_them": 8, "ωB97M-V_charge_on_them_e": -0.53, "ωB97M-V_chemical_potential_less_that_with_no_outer_waters_kJ_per_mol": -19.6}, {"hydrogen_bonds_given_to_the_outer_waters": 0, "hydrogen_bonds_taken_from_them": 8, "ωB97M-V_charge_on_them_e": -0.59, "ωB97M-V_chemical_potential_less_that_with_no_outer_waters_kJ_per_mol": -25.5}]}, {"species": "[Ag(C₂O₄)(H₂O)₂]⁻", "spin": "singlet", "coordination_number": 4, "shape": "irregular, and nearest to tetrahedral", "bonds_to_the_centre": [{"donor": "carboxyl O of C₂O₄", "B3LYP-D4_lengths_Å": [2.341, 2.355], "ωB97M-V_bond_orders": [0.12, 0.11]}, {"donor": "H₂O", "B3LYP-D4_lengths_Å": [2.326, 2.573], "ωB97M-V_bond_orders": [0.13, 0.06]}], "ωB97M-V_charges_e": {"Ag": 0.75, "C₂O₄": -1.86, "H₂O, on average": 0.05}, "most_positive_proton": {"on": "O", "ωB97M-V_charge_e": 0.429, "B3LYP-D4_bond_length_Å": 0.971}, "ωB97M-V_levels_eV": {"highest filled": -8.902, "lowest empty": 0.468}, "ωB97M-V_dipole_D": 27.42, "ωB97M-V_SMD_solvation_energy_kJ_per_mol": -456.1, "CCSD_T1_diagnostic": 0.0161, "B3LYP-D4_zero_point_energy_kJ_per_mol": 186.4, "symmetry_number": 2, "searched": {"relaxations by the learned potential": 660, "constitutions ranked by DFT": 51, "forms that DFT began to relax": 15}, "other_forms": [{"form": "[Ag(C₂O₄)(H₂O)]⁻", "spin": "singlet", "shape": "trigonal planar", "donors": {"carboxyl O of C₂O₄": 2, "H₂O": 1}, "free_energy_above_it_with_no_outer_waters_kJ_per_mol": {"ωB97M-V": -4.5, "PBE0-D3(BJ)": -6.2, "r²SCAN-D4": -2.9, "LC-ωPBE-D3(BJ)": -7.4}}, {"form": "[Ag(C₂O₄)(H₂O)]⁻", "spin": "singlet", "shape": "T-shaped", "donors": {"carboxyl O of C₂O₄": 2, "H₂O": 1}, "free_energy_above_it_with_no_outer_waters_kJ_per_mol": {"ωB97M-V": 4.0, "PBE0-D3(BJ)": -1.0, "r²SCAN-D4": 2.1, "LC-ωPBE-D3(BJ)": 2.8}}], "B3LYP-D4_harmonic_wavenumbers_cm⁻¹": "25i 4 23 24 38 50 61 63 134 142 165 249 270 308 342 392 470 484 494 566 758 861 882 1341 1453 1575 1577 1603 1616 3757 3766 3832 3844", "B3LYP-D4_atoms_Å": "Ag 0.000 0.000 0.000; O -2.018 -0.230 1.191; C -2.418 -1.414 1.398; O -3.486 -1.723 1.968; C -1.491 -2.595 0.897; O -0.429 -2.284 0.282; O -1.865 -3.762 1.140; O 1.851 1.402 -0.138; O -0.753 0.811 -2.323; H 0.011 1.251 -2.729; H 2.517 1.030 -0.738; H 1.608 2.254 -0.537; H -1.390 1.528 -2.175", "forms_compared_with_outer_waters": {"about": "Each is from its own search, and as DFT left it. Their free energies are by ωB97M-V and the learned potential's vibrations, and are unsure by about 10 kJ/mol. ", "forms": [{"form": "[Ag(C₂O₄)(H₂O)₂]⁻", "spin": "singlet", "shape": "tetrahedral", "donors": {"carboxyl O of C₂O₄": 2, "H₂O": 2}, "free_energy_kJ_per_mol": 0}, {"form": "[Ag(C₂O₄)(H₂O)]⁻", "spin": "singlet", "shape": "T-shaped", "donors": {"carboxyl O of C₂O₄": 2, "H₂O": 1}, "free_energy_kJ_per_mol": 0}]}, "its_clusters_with_outer_waters": [{"hydrogen_bonds_given_to_the_outer_waters": 4, "hydrogen_bonds_taken_from_them": 6, "ωB97M-V_charge_on_them_e": -0.15, "B3LYP-D4_bonds_to_the_centre_Å": {"carboxyl O of C₂O₄": [2.346, 2.39], "H₂O": [2.293, 2.517]}, "ωB97M-V_chemical_potential_less_that_with_no_outer_waters_kJ_per_mol": -6.7}], "the_first_cluster's_B3LYP-D4_atoms_Å": "Ag 0.000 0.000 0.000; O -1.634 -0.335 1.712; C -2.137 -1.497 1.766; O -3.223 -1.795 2.306; C -1.314 -2.650 1.085; O -0.342 -2.293 0.358; O -1.668 -3.830 1.299; O 1.822 1.302 -0.496; O -1.348 0.845 -1.951; H -0.724 0.979 -2.706; H 2.179 0.909 -1.330; H 1.446 2.194 -0.717; H -1.576 1.744 -1.625; O 0.453 1.181 -3.991; H 1.289 0.816 -3.612; H 0.634 2.123 -4.134; O 2.636 0.043 -2.765; H 2.499 -0.943 -2.788; H 3.529 0.198 -3.107; O 2.139 -2.608 -2.936; H 2.856 -3.088 -3.377; H 1.937 -3.134 -2.116; O 1.552 -3.916 -0.635; H 1.054 -4.760 -0.627; H 0.887 -3.295 -0.238; O -4.989 0.223 2.960; H -5.855 -0.099 2.667; H -4.360 -0.515 2.755; O -3.861 -0.033 -1.178; H -2.987 0.115 -1.601; H -3.800 0.516 -0.363; O -5.626 1.339 -2.786; H -4.981 0.854 -2.212; H -5.138 2.118 -3.094; O -3.397 1.581 1.093; H -4.134 1.380 1.709; H -2.697 0.940 1.381; O -0.461 -5.847 -0.143; H -0.266 -6.558 0.485; H -0.885 -5.134 0.400; O -2.099 3.208 -0.680; H -2.705 3.814 -1.132; H -2.638 2.751 0.010; O 0.637 3.701 -0.883; H -0.332 3.556 -0.787; H 0.747 4.081 -1.768; O 3.321 1.033 1.802; H 4.115 1.579 1.707; H 2.825 1.164 0.961"}], "notes_on_the_results": {"doubts": ["[Ag(H₂O)₅]⁺: It has an imaginary wavenumber of 127i cm⁻¹, which was counted as real, so it may not be a minimum."]}, "run_times": ["a search by a learned potential (OrbMol-v2, with a cheap continuum), with single points by B3LYP-D4 in C-PCM water in PySCF, 3 runs (3 to 13 atoms): 18 to 96 s each on 8 vCPUs (AMD EPYC).", "relaxation of the likeliest forms by B3LYP-D4 in C-PCM water, in PySCF, 3 runs (3 to 13 atoms): 17 to 245 s each on 4 vCPUs (AMD EPYC).", "a search by a learned potential (OrbMol-v2, with a cheap continuum), with single points and forces by B3LYP-D4 in C-PCM water in PySCF (16 atoms): 85 s on 8 vCPUs (Intel Xeon).", "relaxation of the likeliest forms by B3LYP-D4 in C-PCM water, in PySCF, 4 runs (13 to 16 atoms): 109 to 577 s each on 8 vCPUs (AMD EPYC).", "vibrations by B3LYP-D4 in C-PCM water, in PySCF, 7 runs (3 to 13 atoms): 5 to 453 s each on 4 vCPUs (AMD EPYC, Intel Xeon).", "def2-TZVPD single points in PySCF, in four functionals in SMD water, and in ωB97M-V also in C-PCM and a vacuum, 11 runs (3 to 16 atoms): 11 to 416 s each on 4 vCPUs (AMD EPYC, Intel Xeon).", "vibrations by B3LYP-D4 in C-PCM water, in PySCF, 2 runs (13 to 16 atoms): 132 to 137 s each on 16 vCPUs (AMD EPYC).", "a search of outer waters by a learned potential (OrbMol-v2, with a cheap continuum), 9 runs (42 to 52 atoms): 415 to 825 s each on 32 vCPUs (AMD EPYC, Intel Xeon).", "relaxation with outer waters by B3LYP-D4 in C-PCM water, in PySCF, 9 runs (42 to 52 atoms): 470 to 2,362 s each on 16 vCPUs (AMD EPYC, Intel Xeon).", "def2-TZVPD single points in PySCF, in three functionals in SMD water, 9 runs (42 to 52 atoms): 539 to 1,124 s each on 16 vCPUs (AMD EPYC).", "vibrations with outer waters by B3LYP-D4 in C-PCM water, in PySCF, 9 runs (42 to 52 atoms): 1,184 to 1,834 s each on 32 vCPUs (AMD EPYC, Intel Xeon).", "a search by a learned potential (OrbMol-v2, with a cheap continuum), with single points by B3LYP-D4 in C-PCM water in PySCF (13 atoms): 116 s on 16 vCPUs (Intel Xeon).", "a search by a learned potential (OrbMol-v2, with a cheap continuum), with single points and forces by B3LYP-D4 in C-PCM water in PySCF, 2 runs (13 to 16 atoms): 150 to 196 s each on 16 vCPUs (AMD EPYC, Intel Xeon)."]}